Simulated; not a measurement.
{"formula": "Rb6I2BrCl2", "space_group": "C2/m", "property": "orbital make-up of the electronic states", "method": {"name": "r²SCAN+rVV10, with Löwdin's projections of the states", "program": "our DFT code", "known_error": "In our tests on 61 crystals, our DFT code and VASP agreed within 0.05 eV on a centre and 1 point on a share nine times in ten, but another choice of orbitals often changes a share by 10 to 60% of itself, and typically moves a centre by 0.1 eV, or by 0.3 for an early metal's d and 0.7 for a metal's p."}, "notes": ["Our DFT code projects the states on free atoms' orbitals, made orthogonal by Löwdin's method, and our own script averages over energy, so counts and shares are approximate.", "A shell's centre is the mean energy of the middle 80% of its filled states, over all its element's atoms, and its marks are the means around their 10% and 90% points. Its count includes its share of the bonds, so a formally empty shell has one too.", "Energies are from the Fermi level, and states are counted down to −17 eV. A shell may have gaps between its marks, so its centre is a mean and needn't be a level. Weight in a distant band can pull a mark far out, and the centre too.", "Densities of states are of both spins, and are converged to about 5%, except beside narrow peaks and in dips. Those at the Fermi level are averaged over about 0.1 eV, so beside a steep edge they take in its tail.", "The empty d shell of Rb isn't projected on, though those of Ca, Sr and Ba are. So the other atoms' figures take in part of that weight, and can read up to about a fifth higher than they would beside one of those three.", "These states are calculated without spin–orbit coupling, which would split Br 4p, I 5p and Rb 4p.", "The remaining notes are on the crystal's structure and ground state.", "Without a U, r²SCAN+rVV10 can turn an insulating oxide or halide with moments into a metal.", "r²SCAN+rVV10 can give a metal moments that are too large, or that the real one lacks, and can choose the wrong order."], "caution": "Some of these results are doubtful; see the notes after them.", "values": {"filled_shells": {"Rb 4p": {"electrons_per_atom": 6.0, "centre_eV": -13.24, "lower_mark_eV": -13.3, "upper_mark_eV": -13.1}, "I 5p": {"electrons_per_atom": 5.7, "centre_eV": -4.29, "lower_mark_eV": -4.6, "upper_mark_eV": -4.0}, "Br 4p": {"electrons_per_atom": 5.8, "centre_eV": -4.88, "lower_mark_eV": -5.0, "upper_mark_eV": -4.6}, "Cl 3p": {"electrons_per_atom": 5.8, "centre_eV": -5.27, "lower_mark_eV": -5.4, "upper_mark_eV": -5.1}}, "states_at_the_fermi_level_per_eV_per_atom": 0.052, "mean_states_per_eV_per_atom_in_ranges_from_the_fermi_level": {"−1.5 to 0 eV": 0.061, "−0.3 to 0 eV": 0.25, "0 to 0.3 eV": 0.025, "0 to 1.5 eV": 0.12}, "shares_at_the_fermi_level_percent": {"I 5p": 4, "Cl 3p": 1, "Br 4p": 1, "the rest": 94}, "states_at_the_fermi_level_per_eV_per_atom_of_its_element": {"I 5p": 0.011, "Br 4p": 0.006, "Cl 3p": 0.004}}, "structure": {"cell": {"a": 8.479, "b": 14.717, "c": 8.489, "beta": 108.88}, "sites": [["Rb", "4i", 0.277, 0, 0.269], ["Rb", "8j", 0.2489, 0.1675, 0.7265], ["I", "4g", 0, 0.1636, 0], ["Br", "2c", 0, 0, 0.5], ["Cl", "4h", 0, 0.331, 0.5]], "relaxed_in": "r²SCAN+rVV10", "starting_structure": "a calculated one from the Alexandria database"}, "ground_state": {"method": "r²SCAN+rVV10", "program": "our DFT code", "energy_above_hull_meV_per_atom": 45, "magnetic_order": "ferromagnetic"}, "notes_on_the_results": {"notes": ["Within 1.5 eV of the Fermi level the density of states, per eV and atom and averaged over about 0.1 eV, is highest (0.40) at the upper end of that range. Unaveraged, it is under 0.002, as in a gap or a very light band, from about −3.98 to −0.68 eV.", "The rest of the states lies in shells that aren't named, such as most elements' outer s, or in no orbital, as between the atoms. At the Fermi level it is so large that the named shells are a poor description. Most metals' empty p shells aren't projected on, so their neighbours' counts and shares take in part of that weight."]}, "run_times": {"this_property": ["Our DFT code, r²SCAN+rVV10 single point with density of states (11 atoms, 5×5×5 k-mesh, 800-point k-mesh for the density of states, spin-polarised): 4.5 min on 16 vCPUs (Intel Xeon)."]}}